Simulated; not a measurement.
{"formula": "Ba12Ir2Au5", "space_group": "C2/m", "property": "electric field gradients and quadrupole couplings", "method": {"name": "r²SCAN", "program": "dft", "known_error": "These runs use's own PAW data, which differ from the ground state's."}, "notes": ["The gradients are for atoms at rest. Vzz is the tensor's principal value of largest size. A coupling is the size of eQVzz/h, for the isotope's tabulated quadrupole moment Q (Stone, IAEA, INDC(NDS)-0833, 2021). A site's number counts its element's sites in the structure's order.", "Spin–orbit coupling is left out, which can move the gradients at and beside Ir and Au. In our tests it moved some heavy elements' by next to nothing, and Bi's in Bi₂Se₃ by over half."], "caution": "Some of these results are doubtful; see the notes after them.", "structure": {"cell": {"a": 18.43, "b": 8.702, "c": 10.436, "beta": 106.33}, "sites": [["Ba", "4i", 0.0062, 0, 0.8101], ["Ba", "4i", 0.4994, 0, 0.2103], ["Ba", "8j", 0.1508, 0.2474, 0.5688], ["Ba", "8j", 0.1679, 0.2637, 0.0916], ["Ir", "4g", 0, 0.2588, 0], ["Au", "2c", 0, 0, 0.5], ["Au", "4i", 0.3015, 0, 0.6399], ["Au", "4i", 0.3105, 0, 0.1658]], "relaxed_in": "r²SCAN", "starting_structure": "a calculated one from the Alexandria database"}, "values": {"sites": {"Ba1": {"Vzz_1e21_V_per_m2": 7.32, "asymmetry": 0.64, "isotope": "137Ba", "quadrupole_coupling_size_MHz": 41.8, "highest_NQR_line_MHz": 22.3}, "Ba2": {"Vzz_1e21_V_per_m2": -3.45, "asymmetry": 0.04, "isotope": "137Ba", "quadrupole_coupling_size_MHz": 19.7, "highest_NQR_line_MHz": 9.86}, "Ba3": {"Vzz_1e21_V_per_m2": -2.4, "asymmetry": 0.92, "isotope": "137Ba", "quadrupole_coupling_size_MHz": 13.7, "highest_NQR_line_MHz": 7.75}, "Ba4": {"Vzz_1e21_V_per_m2": 2.77, "asymmetry": 0.62, "isotope": "137Ba", "quadrupole_coupling_size_MHz": 15.8, "highest_NQR_line_MHz": 8.41}, "Ir": {"Vzz_1e21_V_per_m2": 5.78, "asymmetry": 0.84, "isotope": "191Ir", "quadrupole_coupling_size_MHz": 114, "highest_NQR_line_MHz": 63.4}, "Au1": {"Vzz_1e21_V_per_m2": -15.3, "asymmetry": 0.02, "Vzz_axis": "along b", "isotope": "197Au", "quadrupole_coupling_size_MHz": 202, "highest_NQR_line_MHz": 101}, "Au2": {"Vzz_1e21_V_per_m2": -3.8, "asymmetry": 0.26, "Vzz_axis": "towards a neighbouring Ba", "isotope": "197Au", "quadrupole_coupling_size_MHz": 50.3, "highest_NQR_line_MHz": 25.4}, "Au3": {"Vzz_1e21_V_per_m2": 3.01, "asymmetry": 0.15, "Vzz_axis": "along b", "isotope": "197Au", "quadrupole_coupling_size_MHz": 39.8, "highest_NQR_line_MHz": 20.0}}}, "ground_state": {"method": "r²SCAN", "program": "dft", "energy_above_hull_meV_per_atom": null, "magnetic_order": "none"}, "notes_on_the_results": {"notes": ["At Au2, a coarser mesh of k-points changes the gradient by 7%.", "By Löwdin's projections in the DFT code, Au1's d orbitals hold 9.72 electrons, and dxy + dx²−y² − (dxz + dyz)/2 − dz² is −0.02, with z along the axis of Vzz; Au2's d orbitals hold 9.72 electrons, and dxy + dx²−y² − (dxz + dyz)/2 − dz² is −0.01, with z along the axis of Vzz; Au3's d orbitals hold 9.73 electrons, and dxy + dx²−y² − (dxz + dyz)/2 − dz² is 0.00, with z along the axis of Vzz. These counts move charge from anions to cations, so they compare only between sites with like neighbours, and to about 0.03 electron. A positive imbalance makes Vzz more positive, but uneven p orbitals, which aren't counted, often outweigh it.", "The gradient at Au1, Au2 and Au3 is less sure than the known error says. Those of linear gold(I) were 11 to 38% too small, and those of square-planar gold(III) up to 1.9 mm/s off, most of all where the measured one is near zero.", "The gradient at Ir is less sure than the known error says.", "At Ba1, Ba2, Ba3, Ba4 and Ir, a coarser mesh of k-points may change the gradient by up to a quarter, or by 0.04 × 10²¹ V/m² where it is small.", "Where the asymmetry is near 1, Vzz's sign and axis say little.", "The remaining notes are on the crystal's structure and ground state.", "We don't give the energy above the hull, which is in doubt."]}, "run_times": {"this_property": ["r²SCAN single point with electric field gradients (19 atoms, 240 k-points): 96 s on 16 vCPUs (Intel Xeon).", "r²SCAN single point with electric field gradients on a coarser k-mesh as a check (19 atoms, 120 k-points): 2.6 min on 4 vCPUs (Intel Xeon).", "r²SCAN single point (19 atoms, 120 k-points): 30 s on 16 vCPUs (AMD EPYC).", "Together these used 44 vCPU-minutes."]}}